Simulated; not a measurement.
{"formula": "Sc2Ni3Zn2", "space_group": "R-3m", "property": "optical response and colour of a metal", "method": {"name": "r²SCAN", "program": "dft", "known_error": "In our tests on 21 metals, its reflectance near 633 nm missed the measured one by 4 percentage points in the median, but by 19 to 28 in copper, TiN and AuAl₂, and in an earlier test by 38 in VN."}, "notes": ["The spectrum is that of independent particles, without local fields or spin–orbit coupling. The free electrons' damping isn't calculated, but taken as 0.1 eV. The transitions between bands are smeared by 0.1 eV, and their lifetimes, which would smooth peaks and dips, are left out.", "A reflectance is a flat surface's at normal incidence, and the colour is that of its mirror reflection in daylight. They and ε are means over polarisations. The film is free-standing and has that mean ε, and the sunlight is AM1.5G. The sphere is far smaller than the wavelength, and a value for a range is a mean over photon energy. The dip is the lowest clear local minimum from 390 to 750 nm, and its place is only rough.", "The lowest plasmon is taken as the first energy at which ε₁ rises through zero with an ε₂ under 2, or under 5 if that zero is sharp. The strongest peak of energy loss can lie far higher. Over 8 eV ε₁ often grazes zero, so the plasmon can be many eV wide, and another zero could have counted. Its energy hasn't been tested against measurement."], "structure": {"cell": {"a": 4.329, "c": 18.981}, "sites": [["Sc", "6c", 0, 0, 0.3922], ["Ni", "3a", 0, 0, 0], ["Ni", "6c", 0, 0, 0.256], ["Zn", "6c", 0, 0, 0.1315]], "relaxed_in": "r²SCAN", "starting_structure": "a calculated one from the Alexandria database"}, "values": {"unscreened_plasma_energy_of_free_electrons_eV": 4.15, "least_unscreened_plasma_energy_over_polarisations_eV": 3.74, "polarisation_of_plasmon_and_onset": "along c", "lowest_plasmon_eV": 12.24, "interband_onset_eV": null, "reflectance_percent": {"450 nm": 44, "550 nm": 51, "633 nm": 51, "650 nm": 49}, "permittivity_at_633_nm": {"ε1": 2.9, "ε2": 20}, "dip_in_reflectance": {"wavelength_nm": 690, "reflectance_percent": 47}, "interband_ε2": {"0.5 eV": 63, "0.75 eV": 44, "1 eV": 34, "1.25 eV": 19, "1.5 eV": 15, "2 eV": 20, "3 eV": 11, "5 eV": 9.8}, "colour_CIELAB": {"L*": 77, "a*": -1, "b*": 7, "C*": 7}, "sunlight_absorbed_by_an_opaque_piece_percent": 43, "daylight_through_a_10_nm_film_percent": 27, "width_of_hyperbolic_range_eV": 0.0, "absorption_of_a_small_sphere_in_water_um2_per_um3": {"400 to 700 nm": 17, "700 to 1350 nm": 7.2}, "mean_interband_ε2_from_800_to_2500_nm": 33}, "ground_state": {"method": "r²SCAN", "program": "dft", "energy_above_hull_meV_per_atom": 91, "magnetic_order": "none"}, "notes_on_the_results": {"notes": ["The free electrons' plasma energy is 4.15 eV (3.7 across c and 4.9 along c). The plasmon is given for light polarised along c, where the crystal conducts best. That polarisation's ε₁ first rises through zero at 1.63 eV, but with an ε₂ of 13 that is too damped to count as a plasmon. The lowest zero that is sharp, or has little loss, is the plasmon at 12.24 eV.", "Up to 8 eV, the mean ε₂ of the transitions between bands has local peaks of 20 at 2.0 eV and 13 at 3.8 eV. For light polarised along c, the ε₂ of the transitions between bands is already over 1 at 0.3 eV, the lowest energy that is looked at, so no onset is given. A clear window, in which it stays under 1 just above the plasmon, is looked for only where the plasmon lies under 5 eV.", "At 633 nm, depending on the polarisation, it reflects 49% across c and 56% along c, a contrast of 7 points.", "The absorption of a small sphere of it in water has no strong, clear peak between 0.5 and 5 eV, but rises to 54 μm² per μm³ by 5 eV. The sphere's plasmon needs ε₁ near −3.5 and a small ε₂.", "From 2.32 eV to 4.28 eV, ε₁ is negative for one polarisation and positive for another, and that is the widest of several such stretches. But to count as hyperbolic it has to be larger in size than ε₂ in both, and no such range is 0.05 eV wide. Within that stretch it comes nearest at 3.36 eV, where ε is 5.6 + 12i across c and −4.3 + 9.4i along c."]}, "run_times": {"this_property": ["r²SCAN single point with independent-particle optics (7 atoms, 675 k-points, 108 bands, k·p interpolation between the k-points): 45 s on 4 vCPUs (AMD EPYC)."]}}